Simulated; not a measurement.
{"formula": "Zn2(BO3)(OH)", "space_group": "P2_1", "property": "spontaneous polarisation and its reversal", "method": {"name": "r²SCAN, by the Berry phase along a path from a relaxed non-polar structure, at 0 K", "program": "The DFT code, with our own scripts for that structure, the path, the branch and the barrier", "known_error": "In our only test against measurement of a route that moves protons, the tilting of thiourea's molecules, the polarisation was 1.9 times the measured one, and in ice a route that passes them between molecules gave one opposite to the molecules' own dipoles."}, "notes": ["The polarisation by this route is the change from the reference, a non-polar structure halfway to the reversed crystal, on the one branch that the Berry phase follows over 7 points of a path from there to the crystal, which are interpolated and not relaxed. It is the charge that this route carries, and one that moves other atoms, or turns whole molecules, can give another size or the opposite sign.", "Protons move on this route. One that turns whole molecules or groups right over isn't tried, and may be far easier, with a polarisation of another size or the opposite sign.", "The reference was relaxed with its symmetry held, and is given with its own axes, origin and order of sites.", "The reference is the top of the path. Another route could be easier.", "The ideal field comes from the path's steepest slope of the energy against the polarisation, with the whole crystal turning over at once. Real crystals switch at far lower fields, by moving the walls between domains, if they don't break down first.", "Of six far references that were found, DFT was given only the two that a learned potential, PET-OMat, chose after relaxing each itself. No value here is the potential's.", "References were sought only in the crystal's primitive cell. An antipolar order that needs a larger cell wasn't tried, and could lie far lower, even below the crystal.", "The remaining notes are on the crystal's structure and ground state.", "The gap in r²SCAN is typically 20 to 30% too narrow, by our tests."], "caution": "Some of these results are doubtful; see the notes after them.", "values": {"spontaneous_polarisation_μC_per_cm2": null, "switching_barrier_upper_bound_meV_per_atom": 199, "polar_well_depth_upper_bound_meV_per_atom": 199, "ideal_switching_field_upper_bound_MV_per_cm": 295, "polarisation_by_this_route_μC_per_cm2": 13.1, "its_components_along_the_axes_μC_per_cm2": {"b": -13.1}, "quanta_between_branches_μC_per_cm2": {"b": 42.0}, "shifts_along_the_polarisation_Å": {"Zn1": 0.02, "Zn2": -0.06, "H": 0.37, "B": 0.01, "O1": -0.06, "O2": 0.53, "O3": 0.19, "O4": -0.66}, "reference_band_gap_eV": 2.84, "reference_energy_above_the_crystal_meV_per_atom": 199, "reference_structure": {"space_group": "P2_1/m", "cell": {"a": 5.688, "b": 4.818, "c": 6.268, "beta": 110.93}, "sites": [["Zn", "2e", 0.0101, 0.25, 0.6543], ["Zn", "2e", 0.5519, 0.25, 0.8275], ["H", "2a", 0, 0, 0], ["B", "2e", 0.6298, 0.25, 0.2836], ["O", "2e", 0.4313, 0.25, 0.0855], ["O", "2e", 0.9212, 0.25, 0.9265], ["O", "4f", 0.2658, 0.509, 0.6061]]}}, "structure": {"cell": {"a": 5.668, "b": 4.922, "c": 6.808, "beta": 98.31}, "sites": [["Zn", "2a", 0.0572, 0, 0.1454], ["Zn", "2a", 0.4273, 0.5171, 0.6277], ["H", "2a", 0.0208, 0.6783, 0.5345], ["B", "2a", 0.3268, 0.5021, 0.2078], ["O", "2a", 0.0822, 0.5174, 0.6089], ["O", "2a", 0.1553, 0.6375, 0.0816], ["O", "2a", 0.3456, 0.2243, 0.1922], ["O", "2a", 0.4719, 0.6376, 0.3549]], "relaxed_in": "r²SCAN", "starting_structure": "a calculated one from the Open Quantum Materials Database"}, "ground_state": {"method": "r²SCAN", "program": "dft", "energy_above_hull_meV_per_atom": 9, "magnetic_order": "none"}, "notes_on_the_results": {"notes": ["The polarisation is given as this route's and not as the crystal's, since the route carries so little charge for its barrier that a field is unlikely to drive it.", "The shifts of the crystal's sites run from the reference to the crystal, and are measured from the mean of the O atoms. The largest shift in any direction is 0.91 Å, of O.", "The path has a gap at every point that was calculated.", "The search went on to far references, which take a large shear, or a shift of over 1.2 Å for some atom or 0.56 Å as a root mean square. Their paths' values are printed only for comparison, since a real crystal may well not switch by so long a route.", "A far one, in space group C222_1, lies 301 meV per atom above the crystal. Its unrelaxed path's barrier is 301 meV per atom, and it carries 13.1 μC/cm².", "A far one, in space group C222_1, lies 276 meV per atom above the crystal. Its unrelaxed path's barrier is 785 meV per atom, and it carries 55.1 μC/cm²."]}, "run_times": {"this_property": ["r²SCAN relaxation, 5 runs (16 atoms): from 6 s (60 k-points, 2 steps) to 23 s (48 k-points, 18 steps) on 16 vCPUs (AMD EPYC), summing to 55 s.", "r²SCAN relaxation, 4 runs (16 atoms): from 12 s (75 k-points, 2 steps) to 39 s (48 k-points, 13 steps) on 4 vCPUs (AMD EPYC), summing to 99 s.", "r²SCAN single point, 2 runs (16 atoms, 240 k-points): 8 to 9 s each on 16 vCPUs (AMD EPYC).", "r²SCAN single point (16 atoms, 240 k-points): 18 s on 4 vCPUs (AMD EPYC).", "r²SCAN single point with band energies, 3 runs (16 atoms): from 7 s (60 k-points, bands at 129 k-points) to 13 s (48 k-points, bands at 83 k-points) on 16 vCPUs (AMD EPYC), summing to 27 s.", "r²SCAN single point with band energies, 4 runs (16 atoms): from 9 s (60 k-points, bands at 20 k-points) to 13 s (48 k-points, bands at 4 k-points) on 4 vCPUs (AMD EPYC), summing to 46 s.", "r²SCAN single point with Berry-phase polarisation, 9 runs (16 atoms): from 22 s (100 k-points) to 64 s (7×7×7 k-mesh) on 4 vCPUs (AMD EPYC), summing to 6.0 min.", "r²SCAN single point with Berry-phase polarisation, 20 runs (16 atoms): from 28 s to 60 s (both of those: 7×7×7 k-mesh) on 16 vCPUs, summing to 12 min.", "The learned potential PET-OMat, screening of polarisation-switching paths (16 atoms, 6 paths): 49 s on 4 vCPUs (AMD EPYC).", "Together these used 4.2 vCPU-hours."]}}